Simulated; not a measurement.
{"formula": "Rb6Ba4Cu12Se13", "space_group": "Im-3", "property": "effective masses", "method": {"name": "r²SCAN+rVV10 without spin–orbit coupling or phonons, as the bare bands' conductivity masses, averaged over each edge's carriers at 300 K", "program": "The DFT code and BoltzTraP2 26.3.1"}, "notes": ["The distance to the next band is the least at one k-point, among the states within 0.1 eV of the edge.", "Spin–orbit coupling splits a degenerate valence top, and in our tests on nine cubic crystals made the holes' density-of-states mass 1.8 times lighter.", "The remaining notes are on the crystal's structure and ground state.", "r²SCAN+rVV10 puts Cu's and Ag's filled d levels too high, so such a compound's gap is typically 0.6 to 1.1 eV too narrow, and can close."], "caution": "Some of these results are doubtful; see the notes after them.", "values": {"electron_mass_mₑ": 0.22, "electron_density_of_states_mass_mₑ": 0.21, "effective_density_of_conduction_states_at_300_K_per_cm3": 2.4e+18, "conduction_bottom_at": "Γ", "distance_to_the_next_conduction_band_eV": 1.29, "hole_mass_mₑ": 4.2, "hole_density_of_states_mass_mₑ": 6.2, "effective_density_of_valence_states_at_300_K_per_cm3": 3.9e+20, "valence_top_at": "Γ", "distance_to_the_next_valence_band_eV": 0.0}, "structure": {"cell": {"a": 12.062}, "sites": [["Rb", "12e", 0.1485, 0, 0.5], ["Ba", "8c", 0.25, 0.25, 0.25], ["Cu", "24g", 0, 0.1956, 0.1018], ["Se", "2a", 0, 0, 0], ["Se", "24g", 0, 0.1593, 0.2956]], "relaxed_in": "r²SCAN+rVV10", "starting_structure": "a measured one from the Crystallography Open Database"}, "ground_state": {"method": "r²SCAN+rVV10", "program": "dft", "energy_above_hull_meV_per_atom": 26, "magnetic_order": "none"}, "notes_on_the_results": {"notes": ["Three bands meet at the valence top, to within 5 meV.", "The gap of these bands, 1.02 eV, is well under HSE06's with spin–orbit coupling, 1.75, so a light band's mass is probably too light."], "on_the_method": {"known_error": "We have no test on bands as narrow as its holes', whose masses depend strongly on the functional, and whose real carriers often hop as small polarons."}}, "run_times": {"this_property": ["r²SCAN+rVV10 single point with band energies, 6 runs (35 atoms, 3×3×3 k-mesh): from 16 s (bands at 8 k-points) to 4.2 min (bands at 320 k-points) on 16 vCPUs (AMD EPYC), summing to 10 min.", "BoltzTraP2, band interpolation and Boltzmann transport (35 atoms, 7 bands, 131 irreducible k-points): 4 s on 4 vCPUs (AMD EPYC).", "Together these used 2.7 vCPU-hours."]}}